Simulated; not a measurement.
{"reaction": "Ti(NMe2)4 + H2S → Ti(NMe2)3(SH) + HNMe2", "what": "Exchange of NMe2 in tetrakis(dimethylamido)titanium (TDMAT) with H2S, in the gas", "ligands": {"NMe2": "dimethylamido", "SH": "sulfanyl"}, "about": "Each species is calculated as one uncharged molecule in vacuum, in its lowest form found, whatever its form in a real solid, liquid or vapour. Molecules are chosen to fill series, and some have never been made.", "series": ["Exchange of NMe2 in M(NMe2)4 with H2S, in the gas", "Exchange of X in TiX4 with H2S, in the gas", "Exchange of NMe2 in Ti(NMe2)4 with a co-reactant, in the gas"], "method": {"program": "The DFT code, in Gaussian basis sets, with all electrons and scalar relativity (X2C).", "structures": "Shapes, conformers and spins were searched with the learned potential OrbMol-v2. The lowest few of each spin were then relaxed in PBE0-D3(BJ), which also gave the harmonic vibrations. That used x2c-TZVPPall on C and H, and the energies' basis on other atoms.", "energies": "Single points on those structures, each with a search for lower electronic states, in x2c-TZVPPall (quadruple zeta from K on) with added diffuse functions, and with no counterpoise correction. Open shells are unrestricted, and so is a singlet where that lowers it. Each species has the spin that is lowest in ωB97M-V, which is the main method. ωB97M(2) is a double hybrid.", "CCSD(T)": "On restricted Hartree–Fock orbitals, in x2c-TZVPPall, plus MP2's change on going to x2c-QZVPPall with added diffuse functions. Hf to Hg instead have cc-pwCVTZ-PP and cc-pwCVQZ-PP, with core potentials. The valence is correlated, with any shells just under it, and the rest is frozen. It isn't extrapolated to a complete basis.", "thermal_terms": "An ideal gas at 1 bar, of rigid rotors with PBE0-D3(BJ)'s unscaled harmonic vibrations. The entropy of modes under about 100 cm⁻¹ is damped by Grimme's formula. Only one conformer counts, so entropies and free energies of floppy molecules are rough. All the methods share these terms, and the spin–orbit shift.", "charges_and_bond_orders": "Intrinsic charges and spin populations come from the DFT code's own form of intrinsic atomic orbitals, and bond orders are Wiberg–Mayer indices in similar orbitals.", "spin_orbit_coupling": "Only degenerate radicals' first-order lowering is counted, from their PBE0 orbitals, or for a free atom from the DFT code's built-in PBE atom."}, "check_against_measurements": "This reaction counts as unchecked, as the check had too few cases like it. On 30 measured exchange enthalpies (nearly all the mean, per ligand, of replacing all of a centre's halides, methyls or hydrides with HF or water), ωB97M-V is off by a mean of 5 kJ/mol (11%), and passes the marks that were set beforehand.", "check_of_the_search": "Of 139 random reactions that were searched again, with 2.5 times the effort and other random starts, 0 of 263 species and 2 of 32 saddles came out over 4 kJ/mol lower. The largest fall in a barrier was 41 kJ/mol (13%). The reaction enthalpies moved by a mean of 0.1 kJ/mol (0.04%). That leaves out 1 whose repeat hadn't ended.", "products_less_reactants": {"enthalpy_at_298_K_kJ_per_mol": {"ωB97M-V": -34.9, "PBE0-D3(BJ)": -39.6, "r²SCAN-D4": -38.5, "ωB97M(2)": -40.0, "CCSD(T)": -32.9}, "agreement": "The 5 values agree on its sign. They span 7 kJ/mol, or 20% of ωB97M-V's.", "its_parts_kJ_per_mol": {"ωB97M-V electronic energy": -46.7, "spin–orbit shift": 0.0, "PBE0-D3(BJ) zero-point energy": 15.2, "heating to 298 K": -3.4}, "PBE0-D3(BJ)_entropy_at_298_K_J_per_mol_K": 25, "ωB97M-V_Gibbs_energy_at_1_bar_kJ_per_mol": {"298 K": -42, "500 K": -49, "700 K": -56}, "D3(BJ)_dispersion's_part_of_PBE0's_value_kJ_per_mol": 6.9}, "barrier": {"path": "One step, in the reactant's spin, in which one molecule of the co-reactant binds to the centre, and passes a hydrogen to the leaving ligand's donor atom. No other mechanism was searched, and one may be faster. Any complex of the two reactants isn't calculated here. Where a Lewis acid meets a base such as NH3 or H2O, the barrier from their complex can be higher by 100 kJ/mol or more.", "search": "It's the lowest found in 40 tries with the learned potential OrbMol-v2, refined in PBE0-D3(BJ). Only the potential's own saddle, which lies close by, was followed downhill to both sides.", "check_against_measurements": "This kind of step is unchecked, as the check had no such case. A check on 9 measured activation energies (of β-hydride elimination from alkyls of B, Al and Ga, and of the decay of SiH4, Si2H6 and GeH4) missed its marks, as only 5 gave a saddle in PBE0. With ωB97M-V added for such saddles, 9 of the same cases give one, and ωB97M-V is off by a mean of 10 kJ/mol (6.3%), and most on Si2H6, whose saddle lies under its products. Its changes between like molecules are 83% off, and too few are clear for a verdict.", "from_the_separate_reactants_to_the_saddle_without_tunnelling": {"enthalpy_at_298_K_kJ_per_mol": {"ωB97M-V": 5.1, "PBE0-D3(BJ)": -10.5, "r²SCAN-D4": -12.6, "ωB97M(2)": 2.0, "CCSD(T)": 0.8}, "agreement": "The 5 values disagree on its sign. They span 18 kJ/mol, or 345% of ωB97M-V's.", "its_parts_kJ_per_mol": {"ωB97M-V electronic energy": 5.1, "spin–orbit shift": 0.0, "PBE0-D3(BJ) zero-point energy": 3.6, "heating to 298 K": -3.6}, "PBE0-D3(BJ)_entropy_at_298_K_J_per_mol_K": -151, "ωB97M-V_Gibbs_energy_at_1_bar_kJ_per_mol": {"298 K": 50, "500 K": 81, "700 K": 111}, "D3(BJ)_dispersion's_part_of_PBE0's_value_kJ_per_mol": -21.1}, "saddle_in_PBE0-D3(BJ)": {"imaginary_wavenumber_cm⁻¹": 780, "breaking": [{"bond": "S–H", "length_Å": 1.6, "order": 0.55}, {"bond": "Ti–N", "length_Å": 2.036, "order": 0.58}], "forming": [{"bond": "N–H", "length_Å": 1.346, "order": 0.38}, {"bond": "Ti–S", "length_Å": 3.824, "order": 0.03}], "moving_hydrogen's_intrinsic_charge_e": 0.18, "centre's_intrinsic_charge_e": 1.33, "atoms_Å": "Ti 0.000 0.000 0.000; C -1.431 -0.431 -2.367; N -1.600 -0.217 -0.947; C -2.974 -0.221 -0.524; H -1.874 -1.387 -2.680; H -1.911 0.364 -2.953; H -0.370 -0.459 -2.646; H -3.547 0.568 -1.029; H -3.045 -0.051 0.550; H -3.462 -1.177 -0.757; C 0.416 -2.942 -0.559; N 1.098 -1.696 -0.247; C 2.207 -1.935 0.665; H -0.004 -3.411 0.338; H -0.392 -2.767 -1.268; H 1.116 -3.656 -1.012; H 2.756 -1.012 0.853; H 2.915 -2.647 0.225; H 1.862 -2.337 1.624; C 0.788 2.254 -1.825; N 0.992 1.451 -0.647; C 2.266 1.704 -0.015; H -0.197 2.067 -2.251; H 1.539 2.029 -2.593; H 0.854 3.323 -1.584; H 2.376 1.113 0.899; H 3.103 1.455 -0.679; H 2.359 2.759 0.274; C -1.007 -0.882 2.470; N -0.366 0.240 1.829; C -0.084 1.325 2.729; H -1.203 -1.685 1.750; H -0.386 -1.304 3.271; H -1.973 -0.600 2.912; H 0.397 2.145 2.197; H -1.004 1.714 3.185; H 0.577 1.010 3.549; S 2.448 -0.987 -2.767; H 1.707 -1.376 -1.403; H 2.400 -2.219 -3.294"}}, "rates": {"method": "Transition-state theory for this one path, with no tunnelling or recrossing, for a free precursor molecule in 100 Pa of the co-reactant. It's capped where the step or its reverse would outrun the collisions of hard spheres 5 Å across. Where the two bind by over about 90 kJ/mol, most of the precursor can be held as their complex, and reacts more slowly than this. It's the forward rate alone, in the high-pressure limit, so a small molecule at a reactor's pressure can be far slower, and a surface far faster. The rates aren't checked against measurements, and an error of 10 kJ/mol changes one 8-fold at 300 °C. The methods share their entropies, whose error can be tenfold too, and isn't in the spread.", "200 °C": {"log10_of_the_rate_per_s": {"ωB97M-V": 1.5, "PBE0-D3(BJ)": 3.2, "r²SCAN-D4": 3.5, "ωB97M(2)": 1.8, "CCSD(T)": 2.0}, "spread_across_methods_in_powers_of_ten": 2.0, "in_ωB97M-V": {"set_by": "the saddle", "ΔH_kJ_per_mol": 6, "log10_of_the_prefactor_of_exp(−ΔH/RT)_per_s": 2.2}}, "300 °C": {"log10_of_the_rate_per_s": {"ωB97M-V": 1.7, "PBE0-D3(BJ)": 3.1, "r²SCAN-D4": 3.3, "ωB97M(2)": 2.0, "CCSD(T)": 2.1}, "spread_across_methods_in_powers_of_ten": 1.6, "in_ωB97M-V": {"set_by": "the saddle", "ΔH_kJ_per_mol": 7, "log10_of_the_prefactor_of_exp(−ΔH/RT)_per_s": 2.3}}, "400 °C": {"log10_of_the_rate_per_s": {"ωB97M-V": 1.8, "PBE0-D3(BJ)": 3.0, "r²SCAN-D4": 3.2, "ωB97M(2)": 2.1, "CCSD(T)": 2.2}, "spread_across_methods_in_powers_of_ten": 1.4, "in_ωB97M-V": {"set_by": "the saddle", "ΔH_kJ_per_mol": 8, "log10_of_the_prefactor_of_exp(−ΔH/RT)_per_s": 2.4}}}, "species": [{"species": "Ti(NMe2)4", "name": "tetrakis(dimethylamido)titanium (TDMAT)", "formula": "C8H24N4Ti", "spin": "singlet", "starts_relaxed": {"by the learned potential": 32, "by DFT, until clearly higher": 1}, "in_PBE0-D3(BJ)": {"bonds_to_the_centre": [{"ligand": "NMe2", "count": 4, "distances_Å": {"Ti–N": 1.903}, "bond_order": 0.95, "relaxed_force_constant_N_per_m": 297, "ligand's_intrinsic_charge_e": -0.33}], "angles_degrees": {"N–Ti–N": [109, 110]}, "centre's_charge_e": {"intrinsic": 1.33, "Bader": 2.12}, "dipole_moment_D": 0.01, "highest_filled_level_eV": -5.78, "orbital_gap_eV": 5.34, "zero_point_energy_kJ_per_mol": 855.4, "entropy_at_298_K_J_per_mol_K": 607, "strongest_harmonic_infrared_bands_[cm⁻¹,km/mol]": [[601, 274], [993, 619], [1292, 217], [2964, 1028], [2997, 401]], "atoms_Å": "Ti 0.000 0.000 0.000; C -1.361 -0.550 -2.479; N -1.520 -0.034 -1.143; C -2.874 0.354 -0.856; H -2.006 -1.423 -2.659; H -1.615 0.203 -3.240; H -0.328 -0.861 -2.655; H -3.223 1.143 -1.538; H -2.958 0.728 0.165; H -3.569 -0.493 -0.962; C 0.162 -2.879 -0.083; N 0.926 -1.658 -0.118; C 2.335 -1.890 -0.283; H 0.453 -3.517 0.764; H -0.906 -2.666 0.014; H 0.300 -3.472 -0.999; H 2.879 -0.946 -0.318; H 2.549 -2.435 -1.215; H 2.746 -2.490 0.542; C 1.137 2.187 -1.745; N 1.159 1.412 -0.535; C 2.191 1.835 0.377; H 0.338 1.847 -2.404; H 2.087 2.108 -2.294; H 0.972 3.255 -1.540; H 2.161 1.245 1.298; H 3.194 1.717 -0.060; H 2.080 2.893 0.657; C -0.596 -0.659 2.886; N -0.565 0.277 1.796; C -0.994 1.596 2.184; H -0.255 -1.642 2.559; H 0.053 -0.338 3.715; H -1.610 -0.770 3.296; H -0.932 2.290 1.341; H -2.036 1.597 2.539; H -0.374 2.004 2.996"}}, {"species": "H2S", "name": "hydrogen sulfide", "formula": "H2S", "smiles": "S", "spin": "singlet"}, {"species": "Ti(NMe2)3(SH)", "name": "tris(dimethylamido)(sulfanyl)titanium", "formula": "C6H19N3STi", "spin": "singlet", "starts_relaxed": {"by the learned potential": 32, "by DFT, until clearly higher": 2}, "in_PBE0-D3(BJ)": {"bonds_to_the_centre": [{"ligand": "NMe2", "count": 2, "distances_Å": {"Ti–N": 1.871}, "bond_order": 1.07, "relaxed_force_constant_N_per_m": 335, "ligand's_intrinsic_charge_e": -0.24}, {"ligand": "NMe2", "count": 1, "distances_Å": {"Ti–N": 1.881}, "bond_order": 1.03, "relaxed_force_constant_N_per_m": 326, "ligand's_intrinsic_charge_e": -0.27}, {"ligand": "SH", "count": 1, "distances_Å": {"Ti–S": 2.363}, "bond_order": 0.81, "relaxed_force_constant_N_per_m": 156, "ligand's_intrinsic_charge_e": -0.47}], "angles_degrees": {"N–Ti–N": [108, 109, 111], "N–Ti–S": [105, 112, 113]}, "centre's_charge_e": {"intrinsic": 1.24, "Bader": 2.05}, "dipole_moment_D": 3.2, "highest_filled_level_eV": -6.23, "orbital_gap_eV": 5.4, "zero_point_energy_kJ_per_mol": 667.4, "entropy_at_298_K_J_per_mol_K": 566, "strongest_harmonic_infrared_bands_[cm⁻¹,km/mol]": [[988, 367], [1299, 146], [2979, 501], [2986, 100], [3019, 130]], "atoms_Å": "Ti 0.000 0.000 0.000; C -1.812 -0.052 2.427; N -0.706 0.465 1.669; C -0.048 1.585 2.302; H -2.579 0.716 2.592; H -1.485 -0.405 3.415; H -2.271 -0.891 1.905; H 0.769 1.960 1.677; H 0.375 1.304 3.276; H -0.742 2.419 2.461; C -0.523 -2.813 -0.959; N -0.958 -1.474 -0.669; C -2.340 -1.242 -1.015; H 0.522 -2.945 -0.680; H -0.631 -3.050 -2.027; H -1.116 -3.552 -0.402; H -3.010 -1.906 -0.451; H -2.628 -0.210 -0.800; H -2.521 -1.413 -2.084; C 2.704 -0.538 1.275; N 1.805 -0.496 0.156; C 2.444 -0.784 -1.105; H 3.521 0.189 1.165; H 2.172 -0.316 2.200; H 3.162 -1.531 1.379; H 3.231 -0.055 -1.340; H 1.719 -0.757 -1.926; H 2.897 -1.785 -1.107; S -0.302 1.918 -1.346; H 0.426 1.463 -2.380"}}, {"species": "HNMe2", "name": "dimethylamine", "formula": "C2H7N", "smiles": "CNC", "spin": "singlet"}], "run_times": ["search over shapes, conformers and spins, with the learned potential OrbMol-v2, 4 runs (3 to 37 atoms): 16 to 438 s each on 4 vCPUs (AMD EPYC).", "PBE0-D3(BJ) relaxations and vibrations, in the DFT code, 2 runs (30 to 37 atoms): 271 to 508 s each on 16 vCPUs (AMD EPYC).", "single points in four functionals, with PBE0's charges and bond orders, in the DFT code, 3 runs (30 to 40 atoms): 185 to 565 s each on 16 vCPUs (AMD EPYC).", "PBE0-D3(BJ) relaxations and vibrations, in the DFT code, 2 runs (3 to 10 atoms): 8 to 17 s each on 4 vCPUs (AMD EPYC).", "single points in four functionals, with PBE0's charges and bond orders, in the DFT code, 2 runs (3 to 10 atoms): 10 to 28 s each on 4 vCPUs (AMD EPYC).", "CCSD(T) in a triple-zeta basis, and MP2 in a quadruple-zeta one, in the DFT code (37 atoms): 105 s on one H100.", "CCSD(T) in a triple-zeta basis, and MP2 in a quadruple-zeta one, in the DFT code (3 atoms): 7 s on 4 vCPUs (AMD EPYC).", "CCSD(T) in a triple-zeta basis, and MP2 in a quadruple-zeta one, in the DFT code, 2 runs (30 to 40 atoms): 57 to 154 s each on one H200.", "CCSD(T) in a triple-zeta basis, and MP2 in a quadruple-zeta one, in the DFT code (10 atoms): 11 s on 8 vCPUs (AMD EPYC).", "search for the saddle point, with the learned potential OrbMol-v2 (40 atoms): 2,181 s on 4 vCPUs (AMD EPYC).", "PBE0-D3(BJ) saddle search and vibrations, in the DFT code (40 atoms): 564 s on 16 vCPUs (AMD EPYC)."]}